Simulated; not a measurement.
{"formula": "KNaCuF6", "space_group": "P312", "property": "Bader charges", "method": {"name": "r²SCAN, with Bader's analysis of the density", "program": "our DFT code", "known_error": "In our tests on over 100 crystals, our DFT code's and VASP's mean charges of an element differed by 0.01 e in the median, and by about 0.3 e at most, in perchlorates, where our DFT code's match a calculation with all the electrons."}, "notes": ["Sites are numbered by element in the order of the structure's list, and are given only where an element's atoms differ by 0.05 e or more.", "A range is over the atoms of one site, which the magnetic order or its distortion makes unlike.", "A Bader charge is not an oxidation state: in a salt it's usually smaller, and in an alloy it also counts how the atoms share the space.", "Our own script averages the atoms' charges, and gives any maximum of the density on a bond between two like atoms of a non-metal or metalloid to those atoms.", "The remaining notes are on the crystal's structure and ground state.", "r²SCAN can choose the wrong magnetic order, or give one to a crystal that really has none."], "caution": "The crystal's structure or ground state is in some doubt; see the notes after the results.", "values": {"mean_charges_e": {"K": 0.93, "Na": 0.91, "Cu": 1.84, "F": -0.61}, "charges_of_unlike_sites_e": {"F": {"from": -0.64, "to": -0.56}}, "mean_basin_volumes_Å3": {"K": 20.5, "Na": 8.2, "Cu": 6.3, "F": 16.6}}, "structure": {"cell": {"a": 5.526, "c": 5.425}, "sites": [["K", "1a", 0, 0, 0], ["Na", "1d", "1/3", "2/3", 0.5], ["Cu", "1f", "2/3", "1/3", 0.5], ["F", "6l", 0.4001, 0.0595, 0.6926]], "relaxed_in": "r²SCAN", "starting_structure": "a calculated one from the Alexandria database"}, "ground_state": {"method": "r²SCAN", "program": "our DFT code", "energy_above_hull_meV_per_atom": 39, "magnetic_order": "ferromagnetic", "kind_of_order_is_decided_in_this_method": false}, "notes_on_the_results": {"notes": ["The basins leave out 6% of the cell, where the density is under 0.001 electrons per bohr³.", "The remaining notes are on the crystal's structure and ground state.", "The magnetic order is undecided, since the lowest states are too close to rank with confidence.", "A distortion to a lower symmetry strains the crystal by up to 2.8% and shifts atoms by up to 0.08 Å, which is averaged out in the structure that is given.", "Without a U, the gap in r²SCAN of a compound with moments on an open d shell can be several times too narrow."]}, "run_times": {"this_property": ["Our DFT code, r²SCAN single point with Bader charges (9 atoms, 300 k-points, spin-polarised): 20 s on 16 vCPUs (Intel Xeon)."]}}